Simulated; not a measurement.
{"formula": "Na2Ru(NO)(NO2)4(OH)·2H2O", "space_group": "C2/m", "property": "spin–orbit splittings at the band edges", "method": {"name": "r²SCAN with spin–orbit coupling", "program": "dft", "known_error": "In our tests on 11 semiconductors with no atom heavier than tellurium, r²SCAN's split-off energies were typically 5% under the measured ones (in Carrier and Wei, arXiv:cond-mat/0403409), while its gaps are usually too narrow, and its spin splittings have had only one test against measurement (Sakano et al., arXiv:1205.3005)."}, "notes": ["The bands, and so the gap, were made self-consistent with spin–orbit coupling, with no atom moved.", "The crystal has an inversion, which with time reversal keeps every level twofold, so no band's spins are split.", "Coordinates of k are in the reciprocal axes of the conventional cell.", "The remaining notes are on the crystal's structure and ground state.", "The gap in r²SCAN is typically 20 to 30% too narrow, by our tests."], "structure": {"cell": {"a": 12.622, "b": 14.349, "c": 7.517, "beta": 121.33}, "sites": [["Na", "4e", 0.25, 0.25, 0], ["Na", "4g", 0, 0.1086, 0], ["Ru", "4i", 0.2654, 0, 0.5031], ["N", "4i", 0.4245, 0, 0.689], ["N", "8j", 0.2142, 0.3946, 0.6706], ["N", "8j", 0.2306, 0.1029, 0.6655], ["H", "4i", 0.0418, 0, 0.3621], ["H", "8j", 0.0163, 0.2093, 0.686], ["H", "8j", 0.0428, 0.2794, 0.2364], ["O", "4i", 0.0881, 0, 0.2919], ["O", "4i", 0.4723, 0, 0.1859], ["O", "8j", 0.0173, 0.2294, 0.8094], ["O", "8j", 0.1268, 0.1077, 0.6418], ["O", "8j", 0.1326, 0.3359, 0.5796], ["O", "8j", 0.1859, 0.3432, 0.2135], ["O", "8j", 0.2164, 0.1087, 0.1374]], "relaxed_in": "r²SCAN", "starting_structure": "a measured one from the Crystallography Open Database"}, "values": {"r²SCAN_gap_without_the_coupling_eV": 2.45, "r²SCAN_gap_with_the_coupling_eV": 2.44, "valence_top_at": "zone-boundary point k = (0, 0, 0.5)", "conduction_bottom_at": "zone-boundary point k = (0.5, 0.5, −0.5)", "valence_spin_splitting_meV": 0, "valence_spin_splitting_coefficient_α_eV_Å": 0, "conduction_spin_splitting_meV": 0, "conduction_spin_splitting_coefficient_α_eV_Å": 0}, "ground_state": {"method": "r²SCAN", "program": "dft", "energy_above_hull_meV_per_atom": 85, "magnetic_order": "none"}, "notes_on_the_results": {"notes": ["Without the coupling, neither edge is a threefold level that lies clear of the other bands, so no split-off energy is given."]}, "run_times": {"this_property": ["r²SCAN+SOC single point with band energies (50 atoms, 24 k-points, with a search for the band edges over many further k-points): 20 s on 16 vCPUs (AMD EPYC)."]}}